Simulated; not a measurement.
{"formula": "HgCd3S4", "space_group": "Pmn2_1", "property": "dielectric response", "method": {"name": "r²SCAN perturbation theory for the field, and r²SCAN+rVV10 finite displacements for the vibrations, at 0 K", "program": "dft", "known_error": "In our tests against measurements, in r²SCAN, electronic permittivities of main-group and closed-shell compounds were typically 4% too high (65 crystals), and static ones under 20 were 4% off (85, mostly measured at room temperature)."}, "notes": ["In our tests on crystals that have gaps under 1.5 eV and no Pb or Bi, the electronic permittivity was up to 40% off.", "The indices and the reflectance, at normal incidence, hold well below the gap and above the vibrations, and the polarisability is by Clausius and Mossotti's relation. A single permittivity is a mean over directions, and the single index and the reflectance follow from the mean electronic permittivity. The principal indices are listed lowest first, and the birefringence is their spread.", "Tensors have x along a and y in the plane of a and b, and a Born tensor is that of the atom at its site's listed position, with a row for each direction of the field. An element's sites are numbered in the structure's order.", "The listed frequencies are harmonic, at Γ and transverse, with each degenerate set given once. Stability away from Γ wasn't calculated.", "The static permittivity is for a cell that keeps its shape, so it leaves out any part from a piezoelectric strain.", "The values leave out spin–orbit coupling.", "The remaining notes are on the crystal's structure and ground state.", "Without spin–orbit coupling, a narrow gap in r²SCAN+rVV10 of a compound of Sb, Te, Hg or Tl can be too wide as well as too narrow."], "caution": "Some of these results are doubtful; see the notes after them.", "structure": {"cell": {"a": 8.297, "b": 7.186, "c": 6.758}, "sites": [["Hg", "2a", 0, 0.1666, 0], ["Cd", "2a", 0, 0.8337, 0.4994], ["Cd", "4b", 0.2501, 0.3333, 0.4993], ["S", "2a", 0, 0.1667, 0.3787], ["S", "2a", 0, 0.8311, 0.8747], ["S", "4b", 0.2483, 0.6657, 0.3747]], "relaxed_in": "r²SCAN+rVV10", "starting_structure": "a calculated one from the Alexandria database"}, "values": {"static_permittivity": 10.6, "electronic_permittivity": 6.06, "ionic_permittivity": 4.59, "refractive_index": 2.46, "principal_refractive_indices": [2.454, 2.461, 2.469], "birefringence": 0.015, "reflectance_below_the_gap": 0.178, "electronic_polarisability_Å3_per_formula_unit": 30.2, "static_permittivity_tensor": [[10.5, 0, 0], [0, 10.4, 0], [0, 0, 11.1]], "electronic_permittivity_tensor": [[6.05, 0, 0], [0, 6.02, 0], [0, 0, 6.1]], "born_charges_e": [{"site": "Hg", "mean": 2.53, "tensor": [[2.53, 0, 0], [0, 2.46, 0.01], [0, 0.01, 2.59]]}, {"site": "Cd1", "mean": 2.19, "tensor": [[2.25, 0, 0], [0, 2.08, 0.1], [0, -0.15, 2.24]]}, {"site": "Cd2", "mean": 2.2, "tensor": [[2.12, 0.08, -0.12], [-0.14, 2.23, -0.04], [0.13, 0.08, 2.25]]}, {"site": "S1", "mean": -2.25, "tensor": [[-2.16, 0, 0], [0, -2.16, -0.01], [0, 0, -2.42]]}, {"site": "S2", "mean": -2.26, "tensor": [[-2.15, 0, 0], [0, -2.34, -0.07], [0, -0.02, -2.31]]}, {"site": "S3", "mean": -2.3, "tensor": [[-2.35, -0.09, -0.05], [0, -2.25, -0.03], [-0.05, -0.01, -2.3]]}], "infrared_active_frequencies_cm-1": [30, 37, 38, 46, 48, 49, 57, 58, 65, 68, 112, 119, 124, 127, 127, 130, 217, 221, 222, 237, 242, 260, 264, 265, 272, 273, 275, 278, 279, 285, 288, 290, 293, 299, 299], "permittivity_that_each_adds": [0.0, 0.17, 0.0, 0.15, 0.16, 0.06, 0.0, 0.0, 0.01, 0.0, 0.0, 0.0, 0.01, 0.0, 0.0, 0.0, 1.43, 1.23, 1.23, 0.0, 0.0, 0.02, 0.0, 0.03, 0.0, 0.02, 0.0, 0.0, 0.0, 0.01, 0.0, 0.0, 0.01, 0.0, 0.0], "other_optical_frequencies_cm-1": [27, 37, 55, 63, 107, 232, 255, 260, 276, 299], "highest_polar_longitudinal_frequency_cm-1": 300}, "ground_state": {"method": "r²SCAN+rVV10", "program": "dft", "energy_above_hull_meV_per_atom": 13, "magnetic_order": "none"}, "notes_on_the_results": {"notes": ["The least direct gap is only 1.13 eV in r²SCAN+rVV10, whose gaps are usually too narrow, so the electronic permittivity and the figures that grow with it may be too large. In our tests r²SCAN's ε∞ was 7% above measurement in GaAs, but 29% in Cu₂O, whose band edge has d states.", "Of the 4.59 that the ions add to the mean permittivity, 1.43 comes from the vibration at 217 cm⁻¹ (kinetic energy 79% S and 19% Cd), 1.23 from that at 221 cm⁻¹ (80% S and 17% Cd) and 1.23 from that at 222 cm⁻¹ (80% S and 17% Cd). The lowest vibration that adds 0.1 or more is at 37 cm⁻¹ (46% Cd and 44% Hg), and adds 0.17. The polar vibrations' mean frequency, weighted by what each adds and taken over inverse squares, is 111 cm⁻¹.", "The lowest optical vibration's kinetic energy is 69% Hg, 21% Cd and 10% S, and the highest one's 92% S."]}, "run_times": {"this_property": ["r²SCAN+rVV10 finite-difference Γ-point phonons with their ground state (16 atoms, 72 k-points): 4.5 min on 16 vCPUs (AMD EPYC).", "r²SCAN DFPT permittivity and Born charges with their ground state (16 atoms, 72 k-points, 336-point k-mesh for the density and further k-points of its own for the field's response): 2.8 min on 16 vCPUs (AMD EPYC).", "Together these used 1.9 vCPU-hours."]}}